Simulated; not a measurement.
{"formula": "AlH4", "space_group": "P-31m", "property": "band gap", "method": {"name": "HSE06, without phonons or spin–orbit coupling, but for the values that name the coupling", "program": "dft", "known_error": "In our tests on crystals other than halides to which it gave 4 to 6 eV, HSE06 missed 14 measured band gaps by 0.4 eV on average, nearly always too narrow, and 28 edges of absorption by as much, either way."}, "notes": ["HSE06's band edges were sought on its k-mesh, at points where the ground state's bands lie at or near their edges, and where its own levels pointed to a narrower gap. So a place that symmetry doesn't fix is usually taken from those bands, and is only rough.", "Coordinates of k are in the reciprocal axes of the conventional cell."], "structure": {"cell": {"a": 4.506, "c": 6.713}, "sites": [["Al", "2c", "1/3", "2/3", 0], ["H", "2e", 0, 0, 0.4445], ["H", "6k", 0.358, 0, 0.1425]], "relaxed_in": "r²SCAN+rVV10", "starting_structure": "a calculated one from the Alexandria database"}, "values": {"band_gap_eV": 5.19, "gap_type": "indirect", "valence_top_at": "near k = (0.64, −0.32, 0.39)", "conduction_bottom_at": "Γ", "least_direct_gap_eV": 5.3, "least_direct_gap_at": "Γ", "band_gap_with_spin_orbit_eV": 5.18}, "ground_state": {"method": "r²SCAN+rVV10", "program": "dft", "energy_above_hull_meV_per_atom": 47, "band_gap_eV": 4.64, "magnetic_order": "none"}, "notes_on_the_results": {"notes": ["The gap with spin–orbit coupling is HSE06's, less the 0.01 eV that the coupling takes from the gap in r²SCAN on this structure.", "The remaining notes are on the crystal's structure and ground state.", "The crystal's relaxation began in space group C2/m with 10 atoms in the primitive cell, and ended within 0.03 Å of the higher symmetry of space group P-31m."]}, "run_times": {"this_property": ["HSE06 single point with band energies (10 atoms, 48 k-points, bands at 9 k-points): 9 s on 16 vCPUs (Intel Xeon).", "r²SCAN single point, 2 runs (10 atoms): 6 s (75 k-points) and 8 s (320 k-points) on 4 vCPUs (Intel Xeon).", "r²SCAN single point with band energies, 2 runs (10 atoms, 75 k-points): 7 s (bands at 151 k-points) and 7 s (bands at 79 k-points) on 4 vCPUs (Intel Xeon).", "r²SCAN+SOC single point with band energies (10 atoms, 75 k-points, with a search for the band edges over many further k-points): 4 s on 16 vCPUs (Intel Xeon).", "Together these used 5.3 vCPU-minutes.", "Of these, the runs added for a study of the band edges with spin–orbit coupling (methods run: r²SCAN, r²SCAN+SOC) used 2.9 vCPU-minutes.", "A calculation may also rest on runs that weren't added for it."]}}